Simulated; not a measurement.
{"material": "monolayer WS₂ on Ir(110)", "family": "contacts to monolayer semiconductors", "design": {"channel": "WS2", "contact": "Ir", "face": "(110)"}, "system": "monolayer WS₂ on Ir(110)", "channel": "WS₂", "contact": "Ir", "contact_structure": "fcc", "contact_face": "(110)", "method": "One unstrained sheet on a slab of the contact, relaxed in r²SCAN+rVV10 by our DFT code, with 0.1 eV of Gaussian smearing, from a structure that the learned potential PET-MAD had chosen and relaxed. The Fermi level and the electrostatic potential are from r²SCAN+rVV10 single points in our DFT code. The work of separation is from r²SCAN+rVV10 single points on the whole and its two parts, in our DFT code. The free sheet's HSE06 band edges, from our DFT code, with corrections for spin–orbit coupling and the k-mesh from r²SCAN+rVV10 in VASP 6.6.1 (our patched build), are placed by the electrostatic potential at the sheet's innermost atoms. The values are the cells' weighted mean. The sheet can shift the work function even of this contact's underside, so that is taken from a single point on each bare slab, with the contact's atoms left in place, in r²SCAN+rVV10 in our DFT code. The change in the vacuum level is counted from that bare underside too, so it includes any change that the sheet makes by moving the contact's top atoms.", "check_against_measurements": {"summary": "Against published spectra of 18 monolayers on clean conductors (such as those of Bruix et al.), hole barriers were 0.20 eV off (root mean square, and 0.64 at worst), and the change from one channel to another 0.13 eV off, while three monolayer transistors' electron barriers (Xing et al. and Liu et al.) were 0.16 to 0.63 eV under the calculated ones. The change from one contact to another is much less sure: in those spectra it was 0.23 eV off, no better than predicting no change (0.20), and in devices, mostly of thicker flakes that were calculated as one sheet, it was 0.34 eV off against 0.42, a gain that rests on one laboratory's series, with only 5 of 14 large calculated changes measured at half their size or more. One more measured contact gave no result, as its relaxation didn't settle. A later comparison, with one spectrum each of MoSSe, WSSe, PtTe₂, phosphorene, arsenene and PbI₂ (such as that of Sakano et al.), was worse: their hole barriers were 0.38 eV off (0.73 for phosphorene), and a change of channel 0.41 eV, against 0.73 for predicting none. Beyond those, only the dichalcogenides of Mo and W, PtSe₂, InSe and GaSe were compared. The other properties, the metallic compounds and most of the other contacts weren't.", "properties": {"electron barrier": {"bar": "missed, with an error of 0.23 eV in a change of contact in spectra, against 0.20 for predicting no change, though it met the bar in devices and, over all the spectra, for a change of channel", "least_change_taken_as_resolved": "0.45 eV"}, "hole barrier": {"bar": "missed, with an error of 0.23 eV in a change of contact in spectra, against 0.20 for predicting no change, though it met the bar in devices and, over all the spectra, for a change of channel", "least_change_taken_as_resolved": "0.45 eV"}}, "failed": {"a barrier's change between two contacts, against spectra": "an error in a change of 0.23 eV, against a bar of 0.40 and 0.20 for predicting no change, though it beat that against devices"}}, "limits": "This is an ideal, clean and static contact to an undoped sheet, unlike a metal that is evaporated straight onto one. The free sheet's edges are moved rigidly, which leaves out the contact's screening of the gap and the mixing of their states. Barriers read from transistors can be far lower. Only pure Fe, Co and Ni have spin, and no charge density wave is looked for, though a contact's free top layer can relax into one. A thin slab's work function and the change in its vacuum level swing with its thickness, and the sheet can settle differently on each slab. Here the two slabs' changes are 0.01 eV apart (0.2% of the work function).", "caution": "Some of these results are doubtful; see the notes after them.", "definitions": "The electron barrier is the sheet's conduction edge less the Fermi level, and the hole barrier the Fermi level less its valence edge. The spacing is between the two facing planes of atoms. The work of separation parts the two without letting either relax.", "free_sheet": {"structure": "2H", "lattice_A": [3.17, 3.17], "ionisation_energy_eV": 5.89, "electron_affinity_eV": 3.823}, "values": {"electron_barrier_eV": 0.984, "hole_barrier_eV": 1.082, "work_function_of_slab_underside_eV": 5.03, "vacuum_level_change_on_adding_sheet_eV": -0.267, "rigid_work_of_separation_J_per_m2": 1.718, "spacing_between_outer_planes_A": 2.178}, "cells": [{"contact_thickness": "6 planes", "contact_strains": [0.0127, -0.0078], "area_A2": 104.4, "weight": 0.5, "values": {"electron_barrier_eV": 0.957, "hole_barrier_eV": 1.109, "work_function_of_slab_underside_eV": 5.009, "vacuum_level_change_on_adding_sheet_eV": -0.273, "rigid_work_of_separation_J_per_m2": 1.796, "spacing_between_outer_planes_A": 2.187}, "largest_force_eV_per_A": 0.025, "structure_from_learned_potential": {"cell_A": [[-9.509, 0.0, 0.0], [3.17, -10.98, 0.0], [0.0, 0.0, 26.054]], "symbols": ["W", "S", "S", "W", "S", "S", "W", "S", "S", "W", "S", "S", "W", "S", "S", "W", "S", "S", "W", "S", "S", "W", "S", "S", "W", "S", "S", "W", "S", "S", "W", "S", "S", "W", "S", "S", "Ir", "Ir", "Ir", "Ir", "Ir", "Ir", "Ir", "Ir", "Ir", "Ir", "Ir", "Ir", "Ir", "Ir", "Ir", "Ir", "Ir", "Ir", "Ir", "Ir", "Ir", "Ir", "Ir", "Ir", "Ir", "Ir", "Ir", "Ir", "Ir", "Ir", "Ir", "Ir", "Ir", "Ir", "Ir", "Ir", "Ir", "Ir", "Ir", "Ir", "Ir", "Ir", "Ir", "Ir", "Ir", "Ir", "Ir", "Ir", "Ir", "Ir", "Ir", "Ir", "Ir", "Ir", "Ir", "Ir", "Ir", "Ir", "Ir", "Ir"], "positions_A": [[-8.716, -12.28, 17.467], [-8.75, -10.428, 19.005], [-8.707, -10.46, 15.879], [-10.299, -9.515, 17.379], [-10.341, -7.694, 18.943], [-10.267, -7.643, 15.794], [-11.886, -6.773, 17.326], [-11.926, -4.991, 18.946], [-11.836, -4.899, 15.806], [-5.564, -12.28, 17.474], [-5.506, -10.413, 18.969], [-5.631, -10.519, 15.826], [-7.142, -9.548, 17.443], [-7.104, -7.692, 18.96], [-7.204, -7.792, 15.814], [-8.717, -6.798, 17.426], [-8.714, -4.978, 19.023], [-8.732, -4.955, 15.899], [-10.301, -4.044, 17.471], [-10.314, -2.217, 19.054], [-10.302, -2.213, 15.925], [-2.377, -12.304, 17.369], [-2.402, -10.441, 18.895], [-2.307, -10.497, 15.786], [-3.971, -9.55, 17.302], [-3.973, -7.715, 18.85], [-3.93, -7.686, 15.69], [-5.572, -6.806, 17.316], [-5.537, -5.003, 18.922], [-5.621, -4.903, 15.801], [-7.154, -4.037, 17.441], [-7.107, -2.209, 18.994], [-7.218, -2.214, 15.853], [-3.967, -4.051, 17.36], [-3.993, -2.244, 18.959], [-3.9, -2.215, 15.829], [-7.835, -2.242, 13.59], [-4.824, 0.064, 13.56], [-6.259, -4.462, 13.567], [-3.261, -2.162, 13.58], [0.077, 0.017, 13.593], [-4.718, -6.621, 13.539], [-1.674, -4.415, 13.586], [-3.183, -8.748, 13.536], [-0.058, -6.626, 13.581], [1.634, -8.725, 13.59], [-0.794, -2.196, 12.327], [-3.96, -10.987, 12.275], [0.783, -4.4, 12.317], [-5.548, -2.197, 12.276], [0.802, -10.97, 12.319], [-7.135, -6.586, 12.287], [-3.965, -4.386, 12.271], [-5.545, -8.79, 12.274], [-2.376, -6.582, 12.265], [-0.782, -8.784, 12.288], [-3.17, -2.196, 10.96], [0.0, 0.0, 10.96], [-1.585, -4.392, 10.96], [-7.924, -2.196, 10.96], [-4.754, 0.0, 10.96], [0.0, -6.588, 10.96], [-6.339, -4.392, 10.96], [1.585, -8.784, 10.96], [-4.754, -6.588, 10.96], [-3.17, -8.784, 10.96], [-5.547, -2.196, 9.571], [-2.377, 0.0, 9.571], [-3.962, -4.392, 9.571], [-0.792, -2.196, 9.571], [-3.962, -10.98, 9.571], [-2.377, -6.588, 9.571], [0.792, -4.392, 9.571], [-0.792, -8.784, 9.571], [-7.132, -6.588, 9.571], [-5.547, -8.784, 9.571], [-7.924, -2.196, 8.178], [-1.585, -10.98, 8.178], [-6.339, -4.392, 8.178], [-3.17, -2.196, 8.178], [3.17, -10.98, 8.178], [-4.754, -6.588, 8.178], [-1.585, -4.392, 8.178], [-3.17, -8.784, 8.178], [0.0, -6.588, 8.178], [1.585, -8.784, 8.178], [-0.792, -2.196, 7.0], [-3.962, -10.98, 7.0], [0.792, -4.392, 7.0], [-5.547, -2.196, 7.0], [-2.377, 0.0, 7.0], [-7.132, -6.588, 7.0], [-3.962, -4.392, 7.0], [-5.547, -8.784, 7.0], [-2.377, -6.588, 7.0], [-0.792, -8.784, 7.0]]}, "structure_after_dft": {"cell_A": [[-9.509, 0.0, 0.0], [3.17, -10.98, 0.0], [0.0, 0.0, 26.054]], "symbols": ["W", "S", "S", "W", "S", "S", "W", "S", "S", "W", "S", "S", "W", "S", "S", "W", "S", "S", "W", "S", "S", "W", "S", "S", "W", "S", "S", "W", "S", "S", "W", "S", "S", "W", "S", "S", "Ir", "Ir", "Ir", "Ir", "Ir", "Ir", "Ir", "Ir", "Ir", "Ir", "Ir", "Ir", "Ir", "Ir", "Ir", "Ir", "Ir", "Ir", "Ir", "Ir", "Ir", "Ir", "Ir", "Ir", "Ir", "Ir", "Ir", "Ir", "Ir", "Ir", "Ir", "Ir", "Ir", "Ir", "Ir", "Ir", "Ir", "Ir", "Ir", "Ir", "Ir", "Ir", "Ir", "Ir", "Ir", "Ir", "Ir", "Ir", "Ir", "Ir", "Ir", "Ir", "Ir", "Ir", "Ir", "Ir", "Ir", "Ir", "Ir", "Ir"], "positions_A": [[-8.686, -12.273, 17.456], [-8.74, -10.411, 18.983], [-8.671, -10.465, 15.845], [-10.26, -9.514, 17.328], [-10.327, -7.684, 18.876], [-10.228, -7.609, 15.726], [-11.861, -6.76, 17.254], [-11.911, -5.0, 18.9], [-11.781, -4.856, 15.767], [-5.552, -12.277, 17.472], [-5.464, -10.384, 18.923], [-5.645, -10.547, 15.784], [-7.13, -9.551, 17.418], [-7.066, -7.674, 18.897], [-7.208, -7.823, 15.75], [-8.693, -6.777, 17.383], [-8.692, -4.984, 19.012], [-8.71, -4.928, 15.87], [-10.267, -4.031, 17.461], [-10.297, -2.209, 19.057], [-10.272, -2.202, 15.924], [-2.352, -12.313, 17.333], [-2.38, -10.432, 18.824], [-2.253, -10.539, 15.73], [-3.948, -9.556, 17.214], [-3.956, -7.716, 18.744], [-3.88, -7.681, 15.56], [-5.56, -6.812, 17.218], [-5.515, -5.026, 18.852], [-5.64, -4.861, 15.744], [-7.153, -4.027, 17.427], [-7.08, -2.199, 18.973], [-7.236, -2.209, 15.822], [-3.942, -4.046, 17.316], [-3.973, -2.252, 18.926], [-3.845, -2.214, 15.794], [-7.815, -2.234, 13.609], [-4.841, 0.068, 13.568], [-6.249, -4.458, 13.579], [-3.286, -2.167, 13.595], [0.099, 0.033, 13.605], [-4.72, -6.618, 13.57], [-1.703, -4.429, 13.6], [-3.198, -8.747, 13.561], [-0.073, -6.638, 13.599], [1.662, -8.71, 13.608], [-0.791, -2.196, 12.336], [-3.958, -10.986, 12.272], [0.779, -4.398, 12.33], [-5.549, -2.195, 12.274], [0.806, -10.972, 12.326], [-7.131, -6.582, 12.285], [-3.969, -4.386, 12.264], [-5.546, -8.786, 12.263], [-2.378, -6.585, 12.257], [-0.788, -8.783, 12.28], [-3.17, -2.196, 10.968], [0.0, 0.0, 10.968], [-1.585, -4.392, 10.968], [-7.924, -2.196, 10.968], [-4.754, 0.0, 10.968], [0.0, -6.588, 10.968], [-6.339, -4.392, 10.968], [1.585, -8.784, 10.968], [-4.754, -6.588, 10.968], [-3.17, -8.784, 10.968], [-5.547, -2.196, 9.612], [-2.377, 0.0, 9.612], [-3.962, -4.392, 9.612], [-0.792, -2.196, 9.612], [-3.962, -10.98, 9.612], [-2.377, -6.588, 9.612], [0.792, -4.392, 9.612], [-0.792, -8.784, 9.612], [-7.132, -6.588, 9.612], [-5.547, -8.784, 9.612], [-7.924, -2.196, 8.187], [-1.585, -10.98, 8.187], [-6.339, -4.392, 8.187], [-3.17, -2.196, 8.187], [3.17, -10.98, 8.187], [-4.754, -6.588, 8.187], [-1.585, -4.392, 8.187], [-3.17, -8.784, 8.187], [0.0, -6.588, 8.187], [1.585, -8.784, 8.187], [-0.792, -2.196, 7.034], [-3.962, -10.98, 7.034], [0.792, -4.392, 7.034], [-5.547, -2.196, 7.034], [-2.377, 0.0, 7.034], [-7.132, -6.588, 7.034], [-3.962, -4.392, 7.034], [-5.547, -8.784, 7.034], [-2.377, -6.588, 7.034], [-0.792, -8.784, 7.034]]}}, {"contact_thickness": "7 planes", "contact_strains": [0.0127, -0.0078], "area_A2": 104.4, "weight": 0.5, "values": {"electron_barrier_eV": 1.011, "hole_barrier_eV": 1.056, "work_function_of_slab_underside_eV": 5.052, "vacuum_level_change_on_adding_sheet_eV": -0.261, "rigid_work_of_separation_J_per_m2": 1.641, "spacing_between_outer_planes_A": 2.168}, "largest_force_eV_per_A": 0.021, "structure_from_learned_potential": {"cell_A": [[-9.509, 0.0, 0.0], [3.17, -10.98, 0.0], [0.0, 0.0, 27.426]], "symbols": ["W", "S", "S", "W", "S", "S", "W", "S", "S", "W", "S", "S", "W", "S", "S", "W", "S", "S", "W", "S", "S", "W", "S", "S", "W", "S", "S", "W", "S", "S", "W", "S", "S", "W", "S", "S", "Ir", "Ir", "Ir", "Ir", "Ir", "Ir", "Ir", "Ir", "Ir", "Ir", "Ir", "Ir", "Ir", "Ir", "Ir", "Ir", "Ir", "Ir", "Ir", "Ir", "Ir", "Ir", "Ir", "Ir", "Ir", "Ir", "Ir", "Ir", "Ir", "Ir", "Ir", "Ir", "Ir", "Ir", "Ir", "Ir", "Ir", "Ir", "Ir", "Ir", "Ir", "Ir", "Ir", "Ir", "Ir", "Ir", "Ir", "Ir", "Ir", "Ir", "Ir", "Ir", "Ir", "Ir", "Ir", "Ir", "Ir", "Ir", "Ir", "Ir", "Ir", "Ir", "Ir", "Ir", "Ir", "Ir", "Ir", "Ir", "Ir", "Ir"], "positions_A": [[-11.889, -18.895, 18.744], [-11.914, -17.036, 20.275], [-11.822, -17.087, 17.162], [-13.482, -16.141, 18.682], [-13.486, -14.307, 20.23], [-13.447, -14.28, 17.068], [-15.083, -13.397, 18.695], [-15.05, -11.593, 20.297], [-15.13, -11.499, 17.174], [-8.72, -18.874, 18.84], [-8.752, -17.023, 20.381], [-8.711, -17.05, 17.256], [-10.304, -16.111, 18.757], [-10.346, -14.288, 20.32], [-10.274, -14.242, 17.173], [-11.893, -13.369, 18.702], [-11.93, -11.583, 20.32], [-11.843, -11.496, 17.18], [-13.48, -10.644, 18.734], [-13.505, -8.836, 20.333], [-13.414, -8.808, 17.203], [-5.566, -18.872, 18.846], [-5.51, -17.008, 20.345], [-5.631, -17.107, 17.202], [-7.144, -16.14, 18.819], [-7.108, -14.285, 20.338], [-7.204, -14.382, 17.191], [-8.722, -13.393, 18.802], [-8.718, -11.571, 20.395], [-8.736, -11.553, 17.272], [-10.306, -10.639, 18.842], [-10.317, -8.812, 20.426], [-10.306, -8.807, 17.299], [-7.157, -10.63, 18.812], [-7.111, -8.803, 20.366], [-7.218, -8.805, 17.227], [-7.887, -2.228, 14.919], [-4.836, -0.016, 14.97], [-6.347, -4.357, 14.916], [-3.219, -2.223, 14.969], [0.073, -0.071, 14.947], [-4.816, -6.525, 14.94], [-1.544, -4.341, 14.978], [-3.254, -8.747, 14.961], [0.067, -6.578, 14.977], [1.664, -8.834, 14.971], [-0.797, -2.198, 13.676], [-3.965, -10.974, 13.658], [0.794, -4.4, 13.663], [-5.543, -2.188, 13.653], [0.782, -10.989, 13.706], [-7.13, -6.596, 13.663], [-3.947, -4.388, 13.679], [-5.549, -8.786, 13.664], [-2.365, -6.576, 13.71], [-0.794, -8.784, 13.716], [-3.17, -2.196, 12.303], [0.0, 0.0, 12.303], [-1.585, -4.392, 12.303], [-7.924, -2.196, 12.303], [-4.754, 0.0, 12.303], [0.0, -6.588, 12.303], [-6.339, -4.392, 12.303], [1.585, -8.784, 12.303], [-4.754, -6.588, 12.303], [-3.17, -8.784, 12.303], [-5.547, -2.196, 10.951], [-2.377, 0.0, 10.951], [-3.962, -4.392, 10.951], [-0.792, -2.196, 10.951], [-3.962, -10.98, 10.951], [-2.377, -6.588, 10.951], [0.792, -4.392, 10.951], [-0.792, -8.784, 10.951], [-7.132, -6.588, 10.951], [-5.547, -8.784, 10.951], [-7.924, -2.196, 9.594], [-1.585, -10.98, 9.594], [-6.339, -4.392, 9.594], [-3.17, -2.196, 9.594], [3.17, -10.98, 9.594], [-4.754, -6.588, 9.594], [-1.585, -4.392, 9.594], [-3.17, -8.784, 9.594], [0.0, -6.588, 9.594], [1.585, -8.784, 9.594], [-0.792, -2.196, 8.21], [-3.962, -10.98, 8.21], [0.792, -4.392, 8.21], [-5.547, -2.196, 8.21], [-2.377, 0.0, 8.21], [-7.132, -6.588, 8.21], [-3.962, -4.392, 8.21], [-5.547, -8.784, 8.21], [-2.377, -6.588, 8.21], [-0.792, -8.784, 8.21], [-3.17, -2.196, 7.0], [3.17, -10.98, 7.0], [-1.585, -4.392, 7.0], [-7.924, -2.196, 7.0], [-1.585, -10.98, 7.0], [0.0, -6.588, 7.0], [-6.339, -4.392, 7.0], [1.585, -8.784, 7.0], [-4.754, -6.588, 7.0], [-3.17, -8.784, 7.0]]}, "structure_after_dft": {"cell_A": [[-9.509, 0.0, 0.0], [3.17, -10.98, 0.0], [0.0, 0.0, 27.426]], "symbols": ["W", "S", "S", "W", "S", "S", "W", "S", "S", "W", "S", "S", "W", "S", "S", "W", "S", "S", "W", "S", "S", "W", "S", "S", "W", "S", "S", "W", "S", "S", "W", "S", "S", "W", "S", "S", "Ir", "Ir", "Ir", "Ir", "Ir", "Ir", "Ir", "Ir", "Ir", "Ir", "Ir", "Ir", "Ir", "Ir", "Ir", "Ir", "Ir", "Ir", "Ir", "Ir", "Ir", "Ir", "Ir", "Ir", "Ir", "Ir", "Ir", "Ir", "Ir", "Ir", "Ir", "Ir", "Ir", "Ir", "Ir", "Ir", "Ir", "Ir", "Ir", "Ir", "Ir", "Ir", "Ir", "Ir", "Ir", "Ir", "Ir", "Ir", "Ir", "Ir", "Ir", "Ir", "Ir", "Ir", "Ir", "Ir", "Ir", "Ir", "Ir", "Ir", "Ir", "Ir", "Ir", "Ir", "Ir", "Ir", "Ir", "Ir", "Ir", "Ir"], "positions_A": [[-11.865, -18.897, 18.7], [-11.887, -17.021, 20.198], [-11.772, -17.12, 17.094], [-13.455, -16.142, 18.592], [-13.465, -14.301, 20.12], [-13.403, -14.269, 16.93], [-15.069, -13.391, 18.598], [-15.029, -11.603, 20.225], [-15.139, -11.456, 17.106], [-8.689, -18.858, 18.81], [-8.737, -17.0, 20.341], [-8.671, -17.039, 17.203], [-10.266, -16.103, 18.695], [-10.33, -14.274, 20.242], [-10.235, -14.206, 17.09], [-11.866, -13.352, 18.62], [-11.911, -11.587, 20.264], [-11.798, -11.454, 17.129], [-13.456, -10.634, 18.684], [-13.48, -8.836, 20.289], [-13.366, -8.803, 17.159], [-5.552, -18.861, 18.83], [-5.469, -16.974, 20.29], [-5.632, -17.122, 17.15], [-7.127, -16.132, 18.778], [-7.073, -14.262, 20.267], [-7.198, -14.397, 17.117], [-8.698, -13.37, 18.745], [-8.698, -11.57, 20.366], [-8.715, -11.526, 17.226], [-10.274, -10.622, 18.813], [-10.3, -8.798, 20.409], [-10.272, -8.787, 17.28], [-7.153, -10.618, 18.782], [-7.085, -8.79, 20.334], [-7.228, -8.793, 17.187], [-7.887, -2.223, 14.956], [-4.834, -0.005, 14.977], [-6.362, -4.363, 14.944], [-3.218, -2.218, 14.994], [0.075, -0.065, 14.954], [-4.822, -6.521, 14.941], [-1.534, -4.351, 14.999], [-3.255, -8.738, 14.972], [0.064, -6.582, 14.986], [1.665, -8.831, 14.987], [-0.79, -2.205, 13.671], [-3.965, -10.976, 13.645], [0.791, -4.396, 13.646], [-5.544, -2.19, 13.638], [0.782, -10.995, 13.713], [-7.132, -6.592, 13.657], [-3.957, -4.379, 13.663], [-5.548, -8.784, 13.656], [-2.365, -6.572, 13.708], [-0.792, -8.784, 13.718], [-3.17, -2.196, 12.312], [0.0, 0.0, 12.312], [-1.585, -4.392, 12.312], [-7.924, -2.196, 12.312], [-4.754, 0.0, 12.312], [0.0, -6.588, 12.312], [-6.339, -4.392, 12.312], [1.585, -8.784, 12.312], [-4.754, -6.588, 12.312], [-3.17, -8.784, 12.312], [-5.547, -2.196, 10.972], [-2.377, 0.0, 10.972], [-3.962, -4.392, 10.972], [-0.792, -2.196, 10.972], [-3.962, -10.98, 10.972], [-2.377, -6.588, 10.972], [0.792, -4.392, 10.972], [-0.792, -8.784, 10.972], [-7.132, -6.588, 10.972], [-5.547, -8.784, 10.972], [-7.924, -2.196, 9.632], [-1.585, -10.98, 9.632], [-6.339, -4.392, 9.632], [-3.17, -2.196, 9.632], [3.17, -10.98, 9.632], [-4.754, -6.588, 9.632], [-1.585, -4.392, 9.632], [-3.17, -8.784, 9.632], [0.0, -6.588, 9.632], [1.585, -8.784, 9.632], [-0.792, -2.196, 8.234], [-3.962, -10.98, 8.234], [0.792, -4.392, 8.234], [-5.547, -2.196, 8.234], [-2.377, 0.0, 8.234], [-7.132, -6.588, 8.234], [-3.962, -4.392, 8.234], [-5.547, -8.784, 8.234], [-2.377, -6.588, 8.234], [-0.792, -8.784, 8.234], [-3.17, -2.196, 7.044], [3.17, -10.98, 7.044], [-1.585, -4.392, 7.044], [-7.924, -2.196, 7.044], [-1.585, -10.98, 7.044], [0.0, -6.588, 7.044], [-6.339, -4.392, 7.044], [1.585, -8.784, 7.044], [-4.754, -6.588, 7.044], [-3.17, -8.784, 7.044]]}}], "notes_on_the_results": {"notes": ["the sheet is chemically bound, by over 1 J/m², so mixed states may lie in its gap, and the barriers only say where the free sheet's edges would lie"]}, "run_times": ["starting structure from the learned potential PET-MAD, 2 runs (96 to 106 atoms): 94 to 97 s each on 16 vCPUs (AMD EPYC).", "r²SCAN+rVV10 relaxation in our DFT code, 2 runs (96 to 106 atoms): 235 to 781 s each on 60 vCPUs (AMD EPYC, Intel Xeon).", "r²SCAN+rVV10 single point in our DFT code, 2 runs (96 to 106 atoms): 138 to 276 s each on 60 vCPUs (AMD EPYC, Intel Xeon).", "r²SCAN+rVV10 single points on the whole and its two parts in our DFT code, 2 runs (96 to 106 atoms): 188 to 231 s each on 60 vCPUs (Intel Xeon).", "single point in r²SCAN+rVV10, in our DFT code, 2 runs (60 to 70 atoms): 94 to 132 s each on 16 vCPUs (AMD EPYC)."]}